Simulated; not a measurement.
{"formula": "Ca6N3I2Cl", "space_group": "P-3m1", "property": "Bader charges", "method": {"name": "r²SCAN, with Bader's analysis of the density", "program": "our DFT code", "known_error": "In our tests on over 100 crystals, our DFT code's and VASP's mean charges of an element differed by 0.01 e in the median, and by about 0.3 e at most, in perchlorates, where our DFT code's match a calculation with all the electrons."}, "notes": ["A Bader charge is not an oxidation state: in a salt it's usually smaller, and in an alloy it also counts how the atoms share the space.", "Our own script averages the atoms' charges, and gives any maximum of the density on a bond between two like atoms of a non-metal or metalloid to those atoms.", "The values leave out spin–orbit coupling.", "The remaining notes are on the crystal's structure and ground state.", "The gap in r²SCAN is typically 20 to 30% too narrow, by our tests.", "With spin–orbit coupling a gap in r²SCAN is usually too narrow, so it needn't be nearer the real one than the gap without."], "values": {"mean_charges_e": {"Ca": 1.44, "N": -2.04, "I": -0.82, "Cl": -0.88}, "mean_basin_volumes_Å3": {"Ca": 13.6, "N": 22.5, "I": 39.5, "Cl": 29.9}}, "structure": {"cell": {"a": 3.757, "c": 21.087}, "sites": [["Ca", "2c", 0, 0, 0.2895], ["Ca", "2d", "1/3", "2/3", 0.0569], ["Ca", "2d", "1/3", "2/3", 0.5965], ["N", "1a", 0, 0, 0], ["N", "2d", "1/3", "2/3", 0.3466], ["I", "2d", "1/3", "2/3", 0.8268], ["Cl", "1b", 0, 0, 0.5]], "relaxed_in": "r²SCAN", "starting_structure": "a calculated one, made by putting other elements into a structure from the Materials Project or the Crystallography Open Database and relaxing it with the learned potential PET-OMat"}, "ground_state": {"method": "r²SCAN", "program": "our DFT code", "energy_above_hull_meV_per_atom": 9, "magnetic_order": "none"}, "run_times": {"this_property": ["Our DFT code, r²SCAN single point with Bader charges (12 atoms, 200 k-points): 21 s on 4 vCPUs (Intel Xeon)."]}}